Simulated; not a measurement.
{"formula": "Sc2Co5GeB2", "space_group": "P4/mbm", "property": "magnetic ground state among collinear orders", "method": {"name": "r²SCAN", "program": "dft", "known_error": "On metals of V to Ni other than oxides and halides in our tests, it told rightly whether a magnet has a net moment or is an antiferromagnet in 82 of 96, made strong magnets' net moments 14% too large on average, and gave moments to 13 of 22 that have no magnetic order. Its competing phases and elements may have used any of our builds. Put on one zero, their energies agreed within 0.13 meV per atom in nine of ten, but about one magnetic run in fifty ended in another state."}, "notes": ["The moments are spins alone, and a site's is that within a sphere whose radius is about 0.4 of its atom's shortest bond.", "A label such as Co1 counts that element's sites, in the structure's order.", "The polarisation is averaged over about 0.1 eV.", "Moments that are too large can reverse the polarisation's sign, as they do in iron.", "r²SCAN puts the magnetic metals Cr, Fe and Co too low in energy beside many of their compounds, so one that has been made can seem unstable, most of all where that element is among its competing phases.", "In our tests r²SCAN made most magnetic metals' net moments too large, a few by over half. A weak moment can be several times too large, and even a large one may not be real."], "caution": "Some of these results are doubtful; see the notes after them.", "values": {"magnetic_order": "ferromagnetic", "kind_of_order_is_decided_in_this_method": true, "net_moment_μB_per_formula_unit": 1.07, "magnetisation_T": 0.11, "site_moments_μB": {"Sc": -0.15, "Co1": 0.43, "Co2": 0.43, "B": -0.04}, "spin_polarisation_at_fermi_level_percent": 51, "list_of_orders": [{"order": "parallel spins (0.1 μB on Sc and 0.4 μB on only 4/5 of the Co)", "energy_meV_per_magnetic_atom": 0}, {"order": "spins opposed in all of the Co2–Co2 pairs at 2.58 Å and none at 2.83 Å (no moment on Sc and 0.4 μB on only 4/5 of the Co)", "energy_meV_per_magnetic_atom": 5.1}, {"order": "spins opposed in all of the Co2–Co2 pairs at 2.58 Å and all at 2.83 Å (no moment on Sc and 0.4 μB on only 4/5 of the Co)", "energy_meV_per_magnetic_atom": 5.8}, {"order": "spins opposed in all of the Co1–Co2 pairs at 2.49 Å, none of the Co2–Co2 pairs at 2.58 Å and half at 2.83 Å (no moment on Sc and 0.4 μB on only 9/10 of the Co)", "energy_meV_per_magnetic_atom": 5.8}]}, "structure": {"cell": {"a": 8.676, "c": 2.931}, "sites": [["Sc", "4g", 0.1759, 0.6759, 0], ["Co", "2c", 0, 0.5, 0.5], ["Co", "8j", 0.069, 0.2204, 0.5], ["Ge", "2a", 0, 0, 0], ["B", "4g", 0.3795, 0.8795, 0]], "relaxed_in": "r²SCAN", "starting_structure": "a calculated one from the Alexandria database"}, "ground_state": {"method": "r²SCAN", "program": "dft", "energy_above_hull_meV_per_atom": 22}, "notes_on_the_results": {"notes": ["By their coarse meshes of k-points, the list's energies can be several meV off.", "DFT often gives a metal weak moments that the real one lacks, so this one's may not be real.", "This is the lowest state found from 14 collinear starts. The list's distances and energies, per Co, are from rougher runs with fewer k-points, on the structure relaxed from parallel spins. With the two compared states relaxed and with the full k-points, the best other state lies 4.6 meV per Co higher. The list leaves out further states, from +6.2 up.", "The minority spin has a gap of 0.16 eV, with the Fermi level within 0.05 eV of its lower edge."]}}